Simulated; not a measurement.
{"step": "Ir(hfac)(CO)2* → Ir(hfac)(CO)* + CO*", "covered_by": "CH3*, 10 in the cell, or 5.5 a nm²", "abbreviations": {"hfac": "hexafluoroacetylacetonate, C5HO2F6"}, "face": "Ir(211)", "about": "Part of a network of reactions for the thermal atomic layer deposition of Ir on itself. The slab was cut from the crystal at rev-vdW-DF2's lattice (a = 3.859 Å), and is 8.5 Å thick, with its lowest 50% of atoms held. It has (111) terraces three atoms wide, between (100) steps. In rev-vdW-DF2's tests of this slab with Cl, CO and an adatom, a finer k-mesh than the energies' moved an energy of adsorption by up to 0.008 eV (0.4%), a wider cell (where the site was the same) by 0.009 eV (0.5%), and more held layers by 0.02 eV (1.2%), where the percentages are of those energies' mean size.", "method": "Plane-wave PAW DFT in our DFT code. rev-vdW-DF2 made the structures and vibrations, from starts that learned potentials proposed, and r²SCAN+rVV10, optB88-vdW and RPBE are single points on those structures. optB88-vdW is close kin to rev-vdW-DF2, so their agreement shows little. RPBE has no dispersion, so it binds large fragments too weakly, to the slab and to each other. A star marks what is adsorbed. Energies are electronic, with no zero-point energy unless they say so. PET-MAD ran with D3 dispersion. The slab is Ir120, with its lowest 60 atoms held, in a cell of 1.82 nm² by 25 Å, with a dipole correction. Its k-mesh is 2×2 shifted for structures and 2×2 shifted for energies, which are extrapolated from a Gaussian smearing of 0.2 eV. Each energy had a search for lower electronic states. rev-vdW-DF2's also tested for a magnet, and the other methods have spin only where it found one. In a bond or a structure the slab's atoms are marked (s) and the layer's (l), and z is from the slab's highest atom under the layer alone. Atoms count as bonded within 1.22 times the sum of their covalent radii plus 0.1 Å, and hollows of different stacking aren't told apart. Wavenumbers are with the slab held still, so by the reduced mass the stretch of a bond to one of its atoms is too low, by up to about half where that atom is much the lighter. The layer is held still too, so the stretch of a heavy atom's bond to one of its light atoms can be several times too low. The layer's copies are spectators, and whatever the equation names is added to them. Every structure has that same count, which stay whole on the slab but are arranged anew, and its energy is taken against the layer alone, as its own search arranged it, which needn't be the lowest way. What is added can squeeze the spectators into the rest of a small cell, which can cost more than on a wide face at this coverage. Only a metal atom that is added, bare or in a complex, may bond to spectators, and not if one of its ligands is their like. Any other bond to one counts as another species, and so as another step. Whether such a layer would form, or last at a process's temperature, isn't tested here. Each reactant and product is at its lowest found, in a cell of its own with the whole layer. But Ir(hfac)(CO)2* was sought by landing the free molecule, so a lower form may lie behind a barrier. A path may pass through such a form, and the values still count from the given one.", "the_layer_alone_in_rev-vdW-DF2": {"copies_by_their_bonds": {"C to 1 Ir": 8, "C to 2 Ir; H to 1 Ir": 2}}, "search": "The learned potential PET-MAD began 18 scans and 40 guesses with the bonds half made, tried tops in 64 further arrangements of the spectators, and refined the lowest. DFT tried 2 of its lowest paths, and a lower one may exist. Moves between sites, of the spectators too, are taken to be faster than the step.", "known_errors": ["Against 15 barriers of small molecules on Ru, Rh, Ir and NiAl, derived from measurements (three are those of functionals that match molecular beams, one of them RPBE), the mean absolute error was 0.41 eV (46% of the mean size) in rev-vdW-DF2, 0.50 (55%) in r²SCAN+rVV10, 0.35 (39%) in optB88-vdW and 0.16 (18%) in RPBE. On average rev-vdW-DF2 put the 7 from the gas 0.56 eV (77%) too low, the 5 splittings on the surface 0.29 eV (31%) too low and the 3 recombinations 0.28 eV (22%) too high. In rev-vdW-DF2, 29 differences between them of over 0.2 eV (0.87 on average) were 58% off, and 86% had the right sign. So rev-vdW-DF2 missed our pass mark (0.2 eV and 25%, with differences under 50% off and 85% right in sign). RPBE met it. Trends between faces are barely tested. No measured case had a halogen, a precursor or a large ligand, or was on Mo or a silicide.", "In all 26 whole reactions that were checked against tabulated enthalpies (of metal halides, carbonyls and RuO₄), all four methods put the way from the gaseous precursor to the film too far uphill, by a mean 1.6 to 1.9 eV a molecule (47% to 57% of the mean size). Their spread doesn't show this error, and how it's shared among the steps is unknown.", "That check is of clean faces. Among spectators only two values were checked, water's binding among O on Ru and CO's barrier to burning among O on Rh (with 0.44 of a layer, against the measured 0.5), and the mean absolute error was 0.18 eV (20% of the mean size) in rev-vdW-DF2, 0.33 (37%) in r²SCAN+rVV10, 0.18 (21%) in optB88-vdW and 0.27 (30%) in RPBE. These are too few for a pass.", "A lower arrangement may exist. A fragment that is no step's reactant has seldom had such a start.", "Of 161 random states and tops on covered faces, a search twice as long from another seed found one lower by over 0.1 eV for 29 (18%), by 1.12 eV at most, and only a higher one for 25. It found one for 1 of the 2 that had none.", "In 14 random cases with no spin in the narrower cells, VASP's r²SCAN+rVV10 gave the saddles' heights over their two ends within 0.008 eV of this program's on average (1.0% of their mean size), and 0.04 eV at worst."], "outcome": "The top is a saddle that was converged on DFT's forces, with a negative curvature along its mode. DFT relaxations from its two sides gave the structures before and after it. Those could stop at 0.05 eV/Å, so either may be a shelf and no true minimum.", "top_above_the_reactants_eV": {"covered": {"rev-vdW-DF2": 0.0, "r²SCAN+rVV10": 0.0, "optB88-vdW": 0.0, "RPBE": -0.01, "range": "0.01 eV, of values near zero (0.00 eV without RPBE)"}, "clean": {"rev-vdW-DF2": 0.02, "r²SCAN+rVV10": 0.01, "optB88-vdW": 0.01, "RPBE": 0.0}}, "top_above_the_free_molecule_eV": {"covered": {"rev-vdW-DF2": -2.65, "r²SCAN+rVV10": -3.39, "optB88-vdW": -2.71, "RPBE": 0.94, "range": "4.33 eV, 179% of their mean size (0.74 eV without RPBE)", "signs": "differ, but only by RPBE's"}, "clean": {"rev-vdW-DF2": -4.18, "r²SCAN+rVV10": -5.0, "optB88-vdW": -4.11, "RPBE": -1.64}}, "rise_of_the_top_from_the_clean_face_eV": {"rev-vdW-DF2": 1.53, "r²SCAN+rVV10": 1.6, "optB88-vdW": 1.4, "RPBE": 2.58, "range": "1.18 eV, 66% of their mean size (0.20 eV without RPBE)", "signs": "agree"}, "entrance": "PET-MAD pressed the molecule through the layer onto the slab and lifted it off in several ways, and DFT relaxed only the highest point of the lowest one or two, with the height of its centre held and springs that keep its bonds from stretching far, which can raise it. A point whose layer then moved by over 0.8 Å is passed over, so the easiest way in may be lower. It lay 3.5 Å from the slab, and at -0.50 eV against the free molecule in rev-vdW-DF2. So no clear barrier over the gas was seen, but the potential may hide one further in.", "rates": {"about": "By transition-state theory, at kT/h over the highest in free energy of the top and the two sides, with no tunnelling, diffusion or count of equivalent paths. Where two fragments meet, a constant is per site, and is to be multiplied by both coverages. The adsorbate's atoms vibrate harmonically on a rigid slab, with imaginary modes and those under 50 cm⁻¹ raised to that, which understates the entropy of what is loosely bound. They leave out the layer's own vibrations and the entropy of its arrangements. The products apart have no energy here, so no rise to them is counted.", "°C": [200, 300, 400], "forward": {"rev-vdW-DF2_zero_point_change_to_the_top_eV": -0.01, "rev-vdW-DF2_prefactor_over_the_top_at_300_°C_per_s": "2.8e+12", "log10_rate_constant_per_s": {"rev-vdW-DF2": [12.5, 12.5, 12.5], "r²SCAN+rVV10": [12.5, 12.5, 12.5], "optB88-vdW": [12.6, 12.6, 12.5], "RPBE": [12.6, 12.6, 12.6], "range": [0.1, 0.1, 0.1], "range_without_RPBE": [0.1, 0.1, 0.0]}}, "from_the_gas": {"about": "Of an ideal gas that is trapped at every collision, and then either leaves or takes this step, on 15 sites a nm². It assumes a free way to where the path begins, which may be a ready hole in the layer, so the real chance may be orders of magnitude lower.", "collisions_per_site_and_s_at_10_Pa": [3800.0, 3400.0, 3200.0], "log10_chance_per_collision_if_the_way_in_is_free": {"rev-vdW-DF2": [0.0, 0.0, 0.0], "r²SCAN+rVV10": [0.0, 0.0, 0.0], "optB88-vdW": [0.0, 0.0, 0.0], "RPBE": [-16.7, -14.9, -13.6], "range": [16.7, 14.9, 13.6], "range_without_RPBE": [0.0, 0.0, 0.0]}}}, "in_rev-vdW-DF2": {"apart": {"Ir(hfac)(CO)2*": "Ir to 5 Ir; C to 1 Ir (×3); O to 1 Ir"}, "along_the_path": {"before": {"eV_against_the_top_on_the_structures_mesh": 0.0, "parting_Ir1–C2_Å": 2.14, "bonded": "Ir to 5 Ir; C to 1 Ir (×3); O to 1 Ir"}, "top": {"eV_against_the_top_on_the_structures_mesh": 0.0, "parting_Ir1–C2_Å": 2.22, "bonded": "Ir to 5 Ir; C to 1 Ir (×3); O to 1 Ir"}, "after": {"eV_against_the_top_on_the_structures_mesh": -0.2, "parting_Ir1–C2_Å": 2.99, "bonded": "Ir to 5 Ir; C to 1 Ir (×3); O to 1 Ir"}}, "at_the_top": {"bonds_to_the_slab_Å": {"Ir1–Ir(s)": [2.64, 2.68, 2.74, 2.75, 2.76], "C2–Ir(s)": [1.95], "O6–Ir(s)": [2.04], "C7–Ir(s)": [2.16], "C8–Ir(s)": [2.19]}, "own_bonds_Å": {"Ir1–C2": 2.22, "C2–O3": 1.18, "Ir1–C4": 1.86, "C4–O5": 1.16, "O6–C7": 1.34, "C7–C8": 1.47, "C8–C10": 1.45, "Ir1–O11": 2.19, "C10–O11": 1.24, "C10–C12": 1.56, "C12–F13": 1.34, "C12–F14": 1.36, "C12–F15": 1.36, "C7–C16": 1.53, "C16–F17": 1.35, "C16–F18": 1.35, "C16–F19": 1.36}, "bader_charge_e": -0.82, "bader_charges_e": {"Ir1": 0.45, "C2": 0.83, "O3": -1.07, "C4": 0.95, "O5": -1.11, "O6": -0.98, "C7": 0.59, "C8": -0.12, "C10": 0.92, "O11": -1.08, "C12": 1.75, "F13": -0.63, "F14": -0.63, "F15": -0.62, "C16": 1.74, "F17": -0.64, "F18": -0.61, "F19": -0.64}, "work_function_eV": {"the_layer_alone": 4.73, "with_it": 5.32}, "wavenumbers_cm-1": "37 42 47 57 65 67 77 84 95 102 112 118 126 135 153 160 197 214 225 246 262 298 345 381 407 416 433 445 462 475 478 496 498 510 551 570 618 676 695 724 783 822 935 1001 1056 1064 1081 1097 1129 1185 1212 1229 1382 1554 1826 1960 3117", "to_the_nearest_spectators_Å": ["H9–C(l) 2.30", "O5–H(l) 2.36", "F17–H(l) 2.43"], "structure_Å": "Ir1 0.00 0.00 0.81; C2 -1.92 0.46 1.83; O3 -2.18 0.38 2.97; C4 0.71 1.29 1.95; O5 1.09 2.09 2.71; O6 -2.34 -2.35 1.84; C7 -1.92 -3.62 1.95; C8 -0.48 -3.90 1.98; H9 -0.23 -4.85 2.47; C10 0.50 -2.88 2.33; O11 0.56 -1.66 2.12; C12 1.61 -3.41 3.28; F13 2.42 -2.42 3.69; F14 2.37 -4.35 2.66; F15 1.07 -3.99 4.38; C16 -2.81 -4.42 2.89; F17 -4.10 -4.45 2.47; F18 -2.81 -3.86 4.13; F19 -2.41 -5.71 3.04; Ir(s) 0.33 -1.34 -1.49; Ir(s) -0.22 1.36 -1.44; Ir(s) 2.22 0.45 -0.77; Ir(s) -1.89 -1.80 -0.07; Ir(s) -2.46 0.90 0.01; Ir(s) -1.32 -4.41 0.03; C(l) 0.36 -6.92 1.66; H(l) 3.25 2.98 2.35; H(l) -6.43 -4.91 1.97"}}, "notes": ["In RPBE the reactant lies above the free molecule at this structure, so barriers and rates from that state mean little there."], "doubts": ["Some of these results are doubtful; see the notes after them."], "notes_on_the_results": {"doubts": ["In rev-vdW-DF2 1 of 4 starts of Ir(hfac)(CO)2* on the clean face didn't stay as they were. The lowest of those became Ir(hfac)(CO)* + CO*, 0.40 eV below the given state, which may be short-lived.", "On a rigid slab the saddle has no imaginary mode, so its lowest one is left out of the rates."]}, "run_times": ["a search for a fragment's layers with the learned potential PET-MAD (240 atoms): 7,688 s on 16 vCPUs (Intel Xeon).", "anneals by molecular dynamics, and relaxations with a learned potential, and not DFT (160 atoms): 109 s on one shared H100.", "relaxations with a learned potential, and not DFT (160 atoms): 1 s on one shared H100.", "rev-vdW-DF2 relaxation of a slab in our DFT code, 4 runs (160 atoms): 364 to 693 s each on 16 vCPUs (AMD EPYC, Intel Xeon).", "rev-vdW-DF2 single point on a slab in our DFT code, with a search for lower electronic states, 3 runs (160 to 179 atoms): 77 to 827 s each on 16 vCPUs (AMD EPYC, Intel Xeon).", "a search for a fragment's poses with the learned potential PET-MAD (139 atoms): 3,022 s on 16 vCPUs (AMD EPYC).", "a search for a step's saddles with the learned potential PET-MAD, 2 runs (139 to 179 atoms): 1,500 to 3,622 s each on 16 vCPUs (AMD EPYC, Intel Xeon).", "a search for a fragment's poses among spectators with the learned potential PET-MAD (179 atoms): 2,840 s on 16 vCPUs (AMD EPYC).", "rev-vdW-DF2 search for a saddle and its ends in our DFT code, with the learned potential PET-MAD choosing the steps (179 atoms): 2,419 s on 16 vCPUs (AMD EPYC).", "r²SCAN+rVV10 single point on a slab in our DFT code, with a search for lower electronic states, 2 runs (160 to 179 atoms): 510 to 558 s each on 16 vCPUs (Intel Xeon).", "optB88-vdW single point on a slab in our DFT code, with a search for lower electronic states, 2 runs (160 to 179 atoms): 157 to 164 s each on 16 vCPUs (Intel Xeon).", "RPBE single point on a slab in our DFT code, with a search for lower electronic states, 2 runs (160 to 179 atoms): 69 to 167 s each on 16 vCPUs (AMD EPYC, Intel Xeon).", "rev-vdW-DF2 force constants of an adsorbate by finite differences in our DFT code, 4 runs (179 atoms): 1,427 to 2,205 s each on 16 vCPUs (AMD EPYC, Intel Xeon)."]}